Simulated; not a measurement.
{"formula": "Sr6BiO8", "space_group": "Fm-3m", "property": "magnetic moments under pressure", "method": {"name": "r²SCAN, from cells of slightly less and more volume with the shape and atoms relaxed, at 0 K", "program": "dft", "known_error": "In our tests of r²SCAN on three strongly magnetic metals, the net moment's fall with pressure was within 12% of the measured one in two of them, but three times too small in YFe₂, and in 29 crystals whose d ln m/d ln V was 1 or more, another meta-GGA found no magnetic order in half, and typically differed by a factor of two in the rest."}, "notes": ["The values leave out spin–orbit coupling.", "The remaining notes are on the crystal's structure and ground state.", "Without a U, r²SCAN can turn an insulating oxide or halide with moments into a metal.", "r²SCAN can give a metal moments that are too large, or that the real one lacks, and can choose the wrong order."], "caution": "The crystal's structure or ground state is in some doubt; see the notes after the results.", "structure": {"cell": {"a": 10.247}, "sites": [["Sr", "24d", 0, 0.25, 0.25], ["Bi", "4a", 0, 0, 0], ["O", "8c", 0.25, 0.25, 0.25], ["O", "24e", 0.2218, 0, 0]], "relaxed_in": "r²SCAN", "starting_structure": "a calculated one from the Alexandria database"}, "values": {"log_moment_slope_with_log_volume": null, "hydrostatic_bulk_modulus_GPa": 84.7}, "ground_state": {"method": "r²SCAN", "program": "dft", "energy_above_hull_meV_per_atom": 34, "magnetic_order": "ferromagnetic", "kind_of_order_is_decided_in_this_method": false}, "notes_on_the_results": {"notes": ["With 2% less and more volume (steps of 0.02 in ln V), and the shape and atoms relaxed, in the same magnetic order, the pressure changes by +1.75 and −1.63 GPa, which is a bulk modulus of 84.7 GPa.", "The moments are too weak for a slope, at 0.048 μB per atom. From the squeezed cell to the stretched one, the integral of the spin density's size is 0.013, 0.048 and 0.049 μB per atom.", "The remaining notes are on the crystal's structure and ground state.", "The magnetic order is undecided, since no order with opposed spins was tried.", "The ground state's Fermi level lies about 1.0 eV above a gap of about 1.0 eV, with 1 electron between them for every 15 atoms, and about 0.5 eV below a gap of about 2.3 eV, with 1 hole between them for every 15 atoms.", "By the formula's charges, its Bi has a partly filled s shell, so in the real crystal those ions may split into two valences, and have no moments. In our tests the lowest forms of BaBiO₃, SrBiO₃ and BiO₂ had two Bi sites and no moments."]}, "run_times": {"this_property": ["r²SCAN relaxation in a fixed cell, 4 runs (15 atoms, 7×7×7 k-mesh, spin-polarised): from 14 s to 24 s (both of those: 2 steps) on 16 vCPUs (AMD EPYC), summing to 75 s."]}}